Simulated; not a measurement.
{"material": "amorphous Ga₀.₈La₀.₂O₁.₅ on 4H-SiC", "family": "amorphous insulators on GaN and silicon carbide", "design": {"channel": "4H-SiC", "host": "Ga", "guest": "La", "share": 0.2, "nitrogen": 0}, "what": "one periodic stack of amorphous Ga₀.₈La₀.₂O₁.₅ and 4H-SiC(0001), with two interfaces", "formula": "Ga35La9C120H24O78Si120", "method": "Quenched from the melt with the learned potential PET-MAD, and partly relaxed in r²SCAN with the channel's inner planes held. The barriers use this stack's line-up, HSE06 edges for the channel, and dielectric-dependent PBE0 edges for the vibrating glass. The channel is two mirrored halves, whose backs are capped with hydrogen and face each other across a gap.", "check_against_measurements": {"summary": "Barriers for holes were compared with 18 photoemission values from three groups, mostly of simple oxides on GaN. A change of insulator within one group's values was 0.63 eV off, against 1.03 eV for predicting no change, but among the metal oxides alone it was hardly better than predicting no change. Barriers for electrons failed the same check (1.6 eV off, no better than no change), and oxynitrides, the interface's own dipole and the other properties are unchecked.", "properties": {"barrier for holes": {"bar": "missed, with an error in a change of 0.63 eV, where 0.5 was allowed and predicting no change gives 1.03", "least_change_taken_as_resolved": "0.65 eV"}}, "failed": {"barrier for electrons": "an error in a change of 1.63 eV, against a bar of 0.50 and 1.60 for predicting no change"}}, "known_limit": "Against 12 measured cases on GaN and SiC, ten of this method's conduction edges were within about 0.8 eV, as often high as low. MgO's was about 3 eV too low, and that of an oxide of Al and Ti 1.5 eV too high. So a change in the barrier for electrons between insulators was no better than predicting none.", "caveats": ["By our own rule, a cell is partly crystallised if its cations' strongest Bragg peak is over half a perfect crystal's. Glassy ones have 0.15 to 0.4 of it, and some lie between.", "The hybrid's gaps of these glasses can miss those of real films by about 2 eV either way. Silica's is 9.9 eV against a measured 8.9 (Afanas'ev and Stesmans, 2000), and MgO's barriers on GaN are 2.3 eV for holes and 0.1 for electrons, against a measured 1.2 and 2.8 (Supardan and colleagues, 2019)."], "quench_ps": 14.4, "partly_crystallised": false, "strongest_bragg_peak_of_the_cations": 0.256, "barriers_ev": {"electrons": -0.77, "holes": 2.688}, "r2scan_gap_at_one_k_point_ev": 1.831, "largest_force_left_ev_angstrom": 0.086, "structure_from_learned_potential": {"lattice_angstrom": [[9.228, 5.328, 0.0], [-9.228, 5.328, 0.0], [0.0, 0.0, 45.379]], "sites_fractional": [["Si", 0.9991, 0.4999, 0.6045], ["Si", 0.1632, 0.8318, 0.6041], ["Si", 0.9967, 0.9982, 0.6034], ["Si", 0.164, 0.3336, 0.604], ["Si", 0.3311, 0.6661, 0.6023], ["Si", 0.3293, 0.1643, 0.6048], ["Si", 0.4962, 0.4966, 0.6034], ["Si", 0.664, 0.8331, 0.6024], ["Si", 0.4991, 0.9994, 0.6037], ["Si", 0.6599, 0.3281, 0.605], ["Si", 0.8275, 0.6658, 0.6045], ["Si", 0.8319, 0.1662, 0.6036], ["C", 0.164, 0.6665, 0.5899], ["C", 0.3312, 0.9991, 0.5906], ["C", 0.1644, 0.1659, 0.5904], ["C", 0.331, 0.4988, 0.5897], ["C", 0.4975, 0.833, 0.5893], ["C", 0.4961, 0.3302, 0.5903], ["C", 0.6618, 0.6647, 0.5896], ["C", 0.8318, 1.0, 0.5897], ["C", 0.6654, 0.166, 0.5901], ["C", 0.8292, 0.4973, 0.5916], ["C", 0.9972, 0.8317, 0.59], ["C", 0.9975, 0.3328, 0.5901], ["Si", 0.1659, 0.6668, 0.5484], ["Si", 0.3328, 0.9999, 0.5487], ["Si", 0.1665, 0.1666, 0.5487], ["Si", 0.333, 0.4997, 0.5483], ["Si", 0.4995, 0.8333, 0.548], ["Si", 0.4993, 0.3325, 0.5486], ["Si", 0.6657, 0.6661, 0.5483], ["Si", 0.8333, 0.0002, 0.5482], ["Si", 0.6665, 0.1669, 0.5485], ["Si", 0.8324, 0.4992, 0.5492], ["Si", 0.9996, 0.8329, 0.5486], ["Si", 0.9995, 0.3332, 0.5485], ["C", 0.1667, 0.5, 0.5347], ["C", 0.3333, 0.8333, 0.5347], ["C", 0.1667, 1.0, 0.5347], ["C", 0.3333, 0.3333, 0.5347], ["C", 0.5, 0.6667, 0.5347], ["C", 0.5, 0.1667, 0.5347], ["C", 0.6667, 0.5, 0.5347], ["C", 0.8333, 0.8333, 0.5347], ["C", 0.6667, 1.0, 0.5347], ["C", 0.8333, 0.3333, 0.5347], ["C", 0.0, 0.6667, 0.5347], ["C", 0.0, 0.1667, 0.5347], ["Si", 0.1667, 0.5, 0.4929], ["Si", 0.3333, 0.8333, 0.4929], ["Si", 0.1667, 1.0, 0.4929], ["Si", 0.3333, 0.3333, 0.4929], ["Si", 0.5, 0.6667, 0.4929], ["Si", 0.5, 0.1667, 0.4929], ["Si", 0.6667, 0.5, 0.4929], ["Si", 0.8333, 0.8333, 0.4929], ["Si", 0.6667, 1.0, 0.4929], ["Si", 0.8333, 0.3333, 0.4929], ["Si", 0.0, 0.6667, 0.4929], ["Si", 0.0, 0.1667, 0.4929], ["C", 0.1667, 0.6667, 0.479], ["C", 0.3333, 0.0, 0.479], ["C", 0.1667, 0.1667, 0.479], ["C", 0.3333, 0.5, 0.479], ["C", 0.5, 0.8333, 0.479], ["C", 0.5, 0.3333, 0.479], ["C", 0.6667, 0.6667, 0.479], ["C", 0.8333, 0.0, 0.479], ["C", 0.6667, 0.1667, 0.479], ["C", 0.8333, 0.5, 0.479], ["C", 0.0, 0.8333, 0.479], ["C", 0.0, 0.3333, 0.479], ["Si", 0.1667, 0.6667, 0.4374], ["Si", 0.3333, 0.0, 0.4374], ["Si", 0.1667, 0.1667, 0.4374], ["Si", 0.3333, 0.5, 0.4374], ["Si", 0.5, 0.8333, 0.4374], ["Si", 0.5, 0.3333, 0.4374], ["Si", 0.6667, 0.6667, 0.4374], ["Si", 0.8333, 0.0, 0.4374], ["Si", 0.6667, 0.1667, 0.4374], ["Si", 0.8333, 0.5, 0.4374], ["Si", 0.0, 0.8333, 0.4374], ["Si", 0.0, 0.3333, 0.4374], ["C", 1.0, 0.5, 0.4237], ["C", 0.1667, 0.8333, 0.4237], ["C", 0.0, 0.0, 0.4237], ["C", 0.1667, 0.3333, 0.4237], ["C", 0.3333, 0.6667, 0.4237], ["C", 0.3333, 0.1667, 0.4237], ["C", 0.5, 0.5, 0.4237], ["C", 0.6667, 0.8333, 0.4237], ["C", 0.5, 1.0, 0.4237], ["C", 0.6667, 0.3333, 0.4237], ["C", 0.8333, 0.6667, 0.4237], ["C", 0.8333, 0.1667, 0.4237], ["Si", 1.0, 0.5, 0.382], ["Si", 0.1667, 0.8333, 0.382], ["Si", 0.0, 0.0, 0.382], ["Si", 0.1667, 0.3333, 0.382], ["Si", 0.3333, 0.6667, 0.382], ["Si", 0.3333, 0.1667, 0.382], ["Si", 0.5, 0.5, 0.382], ["Si", 0.6667, 0.8333, 0.382], ["Si", 0.5, 1.0, 0.382], ["Si", 0.6667, 0.3333, 0.382], ["Si", 0.8333, 0.6667, 0.382], ["Si", 0.8333, 0.1667, 0.382], ["C", 0.1667, 0.6667, 0.3681], ["C", 0.3333, 0.0, 0.3681], ["C", 0.1667, 0.1667, 0.3681], ["C", 0.3333, 0.5, 0.3681], ["C", 0.5, 0.8333, 0.3681], ["C", 0.5, 0.3333, 0.3681], ["C", 0.6667, 0.6667, 0.3681], ["C", 0.8333, 0.0, 0.3681], ["C", 0.6667, 0.1667, 0.3681], ["C", 0.8333, 0.5, 0.3681], ["C", 0.0, 0.8333, 0.3681], ["C", 0.0, 0.3333, 0.3681], ["H", 0.1667, 0.6667, 0.3445], ["H", 0.3333, 0.0, 0.3445], ["H", 0.1667, 0.1667, 0.3445], ["H", 0.3333, 0.5, 0.3445], ["H", 0.5, 0.8333, 0.3445], ["H", 0.5, 0.3333, 0.3445], ["H", 0.6667, 0.6667, 0.3445], ["H", 0.8333, 0.0, 0.3445], ["H", 0.6667, 0.1667, 0.3445], ["H", 0.8333, 0.5, 0.3445], ["H", 0.0, 0.8333, 0.3445], ["H", 0.0, 0.3333, 0.3445], ["Si", 0.0037, 0.5028, 0.0004], ["Si", 0.1661, 0.8358, 0.0005], ["Si", 0.0017, 0.0051, 0.0016], ["Si", 0.173, 0.3393, 0.0001], ["Si", 0.3345, 0.6689, 0.9995], ["Si", 0.3372, 0.1722, 0.9985], ["Si", 0.5027, 0.5033, 0.0007], ["Si", 0.667, 0.8332, 0.999], ["Si", 0.502, 0.0016, 0.998], ["Si", 0.667, 0.3377, 0.0], ["Si", 0.8354, 0.669, 0.0012], ["Si", 0.837, 0.1711, 0.9977], ["C", 0.1695, 0.6704, 0.0137], ["C", 0.3348, 0.0027, 0.0124], ["C", 0.1702, 0.1711, 0.0138], ["C", 0.3371, 0.505, 0.0139], ["C", 0.5011, 0.8347, 0.0129], ["C", 0.5012, 0.3366, 0.0141], ["C", 0.6685, 0.6688, 0.0141], ["C", 0.8322, 0.0024, 0.013], ["C", 0.6688, 0.1696, 0.0124], ["C", 0.836, 0.502, 0.0139], ["C", 0.0013, 0.8366, 0.0145], ["C", 0.0031, 0.3354, 0.0133], ["Si", 0.1675, 0.6674, 0.0555], ["Si", 0.3338, 0.0007, 0.0548], ["Si", 0.1676, 0.1677, 0.0554], ["Si", 0.334, 0.501, 0.0556], ["Si", 0.5002, 0.8336, 0.055], ["Si", 0.5, 0.3337, 0.0555], ["Si", 0.6668, 0.6671, 0.0556], ["Si", 0.8325, 0.0005, 0.0551], ["Si", 0.6671, 0.1669, 0.0547], ["Si", 0.8335, 0.5, 0.0555], ["Si", 0.0003, 0.8339, 0.0559], ["Si", 0.0001, 0.3331, 0.0551], ["C", 0.1667, 0.5, 0.0692], ["C", 0.3333, 0.8333, 0.0692], ["C", 0.1667, 1.0, 0.0692], ["C", 0.3333, 0.3333, 0.0692], ["C", 0.5, 0.6667, 0.0692], ["C", 0.5, 0.1667, 0.0692], ["C", 0.6667, 0.5, 0.0692], ["C", 0.8333, 0.8333, 0.0692], ["C", 0.6667, 1.0, 0.0692], ["C", 0.8333, 0.3333, 0.0692], ["C", 0.0, 0.6667, 0.0692], ["C", 0.0, 0.1667, 0.0692], ["Si", 0.1667, 0.5, 0.111], ["Si", 0.3333, 0.8333, 0.111], ["Si", 0.1667, 1.0, 0.111], ["Si", 0.3333, 0.3333, 0.111], ["Si", 0.5, 0.6667, 0.111], ["Si", 0.5, 0.1667, 0.111], ["Si", 0.6667, 0.5, 0.111], ["Si", 0.8333, 0.8333, 0.111], ["Si", 0.6667, 1.0, 0.111], ["Si", 0.8333, 0.3333, 0.111], ["Si", 0.0, 0.6667, 0.111], ["Si", 0.0, 0.1667, 0.111], ["C", 0.1667, 0.6667, 0.1249], ["C", 0.3333, 0.0, 0.1249], ["C", 0.1667, 0.1667, 0.1249], ["C", 0.3333, 0.5, 0.1249], ["C", 0.5, 0.8333, 0.1249], ["C", 0.5, 0.3333, 0.1249], ["C", 0.6667, 0.6667, 0.1249], ["C", 0.8333, 0.0, 0.1249], ["C", 0.6667, 0.1667, 0.1249], ["C", 0.8333, 0.5, 0.1249], ["C", 0.0, 0.8333, 0.1249], ["C", 0.0, 0.3333, 0.1249], ["Si", 0.1667, 0.6667, 0.1665], ["Si", 0.3333, 0.0, 0.1665], ["Si", 0.1667, 0.1667, 0.1665], ["Si", 0.3333, 0.5, 0.1665], ["Si", 0.5, 0.8333, 0.1665], ["Si", 0.5, 0.3333, 0.1665], ["Si", 0.6667, 0.6667, 0.1665], ["Si", 0.8333, 0.0, 0.1665], ["Si", 0.6667, 0.1667, 0.1665], ["Si", 0.8333, 0.5, 0.1665], ["Si", 0.0, 0.8333, 0.1665], ["Si", 0.0, 0.3333, 0.1665], ["C", 1.0, 0.5, 0.1802], ["C", 0.1667, 0.8333, 0.1802], ["C", 0.0, 0.0, 0.1802], ["C", 0.1667, 0.3333, 0.1802], ["C", 0.3333, 0.6667, 0.1802], ["C", 0.3333, 0.1667, 0.1802], ["C", 0.5, 0.5, 0.1802], ["C", 0.6667, 0.8333, 0.1802], ["C", 0.5, 1.0, 0.1802], ["C", 0.6667, 0.3333, 0.1802], ["C", 0.8333, 0.6667, 0.1802], ["C", 0.8333, 0.1667, 0.1802], ["Si", 1.0, 0.5, 0.2219], ["Si", 0.1667, 0.8333, 0.2219], ["Si", 0.0, 0.0, 0.2219], ["Si", 0.1667, 0.3333, 0.2219], ["Si", 0.3333, 0.6667, 0.2219], ["Si", 0.3333, 0.1667, 0.2219], ["Si", 0.5, 0.5, 0.2219], ["Si", 0.6667, 0.8333, 0.2219], ["Si", 0.5, 1.0, 0.2219], ["Si", 0.6667, 0.3333, 0.2219], ["Si", 0.8333, 0.6667, 0.2219], ["Si", 0.8333, 0.1667, 0.2219], ["C", 0.1667, 0.6667, 0.2358], ["C", 0.3333, 0.0, 0.2358], ["C", 0.1667, 0.1667, 0.2358], ["C", 0.3333, 0.5, 0.2358], ["C", 0.5, 0.8333, 0.2358], ["C", 0.5, 0.3333, 0.2358], ["C", 0.6667, 0.6667, 0.2358], ["C", 0.8333, 0.0, 0.2358], ["C", 0.6667, 0.1667, 0.2358], ["C", 0.8333, 0.5, 0.2358], ["C", 0.0, 0.8333, 0.2358], ["C", 0.0, 0.3333, 0.2358], ["H", 0.1667, 0.6667, 0.2594], ["H", 0.3333, 0.0, 0.2594], ["H", 0.1667, 0.1667, 0.2594], ["H", 0.3333, 0.5, 0.2594], ["H", 0.5, 0.8333, 0.2594], ["H", 0.5, 0.3333, 0.2594], ["H", 0.6667, 0.6667, 0.2594], ["H", 0.8333, 0.0, 0.2594], ["H", 0.6667, 0.1667, 0.2594], ["H", 0.8333, 0.5, 0.2594], ["H", 0.0, 0.8333, 0.2594], ["H", 0.0, 0.3333, 0.2594], ["O", 0.6007, 0.4142, 0.7946], ["O", 0.6665, 0.5031, 0.6861], ["O", 0.1276, 0.9866, 0.9165], ["Ga", 0.5007, 0.5028, 0.8882], ["Ga", 0.9994, 0.3291, 0.6689], ["Ga", 0.335, 0.5048, 0.938], ["O", 0.9882, 0.3382, 0.7571], ["O", 0.6284, 0.0346, 0.8098], ["Ga", 0.2041, 0.0867, 0.7696], ["O", 0.0145, 0.5043, 0.6404], ["O", 0.1659, 0.1902, 0.7419], ["O", 0.7814, 0.8805, 0.8621], ["Ga", 0.6565, 0.1641, 0.6687], ["Ga", 0.6485, 0.4979, 0.7584], ["O", 0.1444, 0.8437, 0.8612], ["O", 0.3205, 0.6591, 0.962], ["O", 0.5098, 0.9981, 0.6397], ["Ga", 0.8726, 0.8382, 0.7688], ["La", 0.0905, 0.7141, 0.811], ["O", 0.3478, 0.1875, 0.9629], ["O", 0.5017, 0.9973, 0.8738], ["O", 0.2916, 0.7661, 0.9091], ["O", 0.3395, 0.4251, 0.854], ["O", 0.8035, 0.8897, 0.8004], ["Ga", 0.5201, 0.1978, 0.7332], ["O", 0.02, 0.6539, 0.6943], ["O", 0.013, 0.5115, 0.9643], ["Ga", 0.996, 0.8535, 0.945], ["Ga", 0.8355, 0.5011, 0.6965], ["Ga", 0.482, 0.8546, 0.7983], ["O", 0.4883, 0.4843, 0.6398], ["O", 0.9953, 0.9973, 0.6398], ["O", 0.0892, 0.1171, 0.8649], ["La", 0.8318, 0.3473, 0.929], ["O", 0.1929, 0.3534, 0.9641], ["O", 0.8496, 0.1815, 0.9615], ["Ga", 0.3254, 0.4915, 0.6654], ["Ga", 0.1531, 0.6517, 0.6676], ["Ga", 0.7132, 0.4799, 0.8275], ["O", 0.8334, 0.1649, 0.6404], ["O", 0.5003, 0.6476, 0.9137], ["O", 0.0049, 0.0069, 0.9656], ["Ga", 0.321, 0.8465, 0.8696], ["La", 0.8234, 0.1046, 0.7817], ["Ga", 0.1772, 0.012, 0.8792], ["O", 0.2732, 0.6636, 0.8563], ["O", 0.1658, 0.4896, 0.6848], ["O", 0.3201, 0.1556, 0.6415], ["O", 0.8378, 0.6802, 0.9649], ["O", 0.8748, 0.9767, 0.7426], ["O", 0.9322, 0.1982, 0.8299], ["O", 0.8091, 0.5027, 0.7391], ["O", 0.1643, 0.4503, 0.9128], ["Ga", 0.2516, 0.2374, 0.8418], ["La", 0.8709, 0.6855, 0.8823], ["O", 0.4843, 0.8611, 0.7582], ["O", 0.8408, 0.8104, 0.9187], ["Ga", 0.7044, 0.7576, 0.8308], ["O", 0.7934, 0.8376, 0.6889], ["O", 0.705, 0.6853, 0.7544], ["O", 0.6482, 0.3048, 0.847], ["O", 0.8297, 0.3271, 0.6856], ["La", 0.496, 0.1478, 0.8059], ["Ga", 0.5319, 0.1841, 0.8764], ["O", 0.6649, 0.8415, 0.6385], ["Ga", 0.1618, 0.6763, 0.9427], ["La", 0.2115, 0.825, 0.7282], ["Ga", 0.1523, 0.992, 0.6589], ["Ga", 0.4848, 0.8335, 0.6632], ["O", 0.3309, 0.517, 0.7457], ["O", 0.2626, 0.1761, 0.805], ["O", 0.1654, 0.3463, 0.6398], ["O", 0.3257, 0.7981, 0.6875], ["O", 0.333, 0.67, 0.6386], ["O", 0.5043, 0.992, 0.9624], ["Ga", 0.8875, 0.0776, 0.8632], ["Ga", 0.3377, 0.5681, 0.8323], ["O", 0.6293, 0.5752, 0.8548], ["La", 0.592, 0.788, 0.7256], ["O", 0.5057, 0.5096, 0.9635], ["O", 0.1603, 0.8337, 0.6407], ["O", 0.4989, 0.6636, 0.6802], ["O", 0.6597, 0.5149, 0.913], ["Ga", 0.4998, 0.3327, 0.6689], ["O", 0.1435, 0.8204, 0.9634], ["O", 0.1375, 0.6482, 0.764], ["O", 0.6586, 0.8165, 0.9627], ["O", 0.3685, 0.3551, 0.9142], ["O", 0.3476, 0.352, 0.6878], ["O", 0.509, 0.7085, 0.816], ["O", 0.3568, 0.0646, 0.7549], ["O", 0.0652, 0.8861, 0.7707], ["Ga", 0.6845, 0.6704, 0.6667], ["O", 0.0099, 0.6076, 0.9123], ["O", 0.1312, 0.985, 0.6985], ["O", 0.85, 0.6777, 0.824], ["O", 0.9881, 0.5001, 0.8588], ["O", 0.6474, 0.9911, 0.6849], ["Ga", 0.6747, 0.6666, 0.9406], ["O", 0.6642, 0.3513, 0.964], ["Ga", 0.4993, 0.3192, 0.939], ["Ga", 0.1365, 0.5685, 0.8879], ["Ga", 0.8186, 0.993, 0.6656], ["La", 0.5657, 0.9115, 0.9237], ["O", 0.5189, 0.1875, 0.6927], ["Ga", 0.8505, 0.3904, 0.7623], ["La", 0.072, 0.184, 0.9264], ["O", 0.8142, 0.6695, 0.6395], ["O", 0.4908, 0.3559, 0.739], ["O", 0.8737, 0.4355, 0.8028], ["O", 0.3515, 0.1511, 0.8614], ["O", 0.6313, 0.301, 0.641], ["O", 0.1721, 0.4826, 0.808], ["Ga", 0.171, 0.495, 0.765], ["Ga", 0.3258, 0.3619, 0.7278], ["O", 0.3343, 0.8805, 0.8136], ["Ga", 0.0212, 0.0605, 0.7145], ["Ga", 0.982, 0.3865, 0.8287], ["O", 0.5748, 0.2254, 0.9143], ["O", 0.9693, 0.1515, 0.6868], ["O", 0.861, 0.1505, 0.8978], ["O", 0.6677, 0.2157, 0.7582]]}, "structure_after_r2scan": {"lattice_angstrom": [[9.228, 5.328, 0.0], [-9.228, 5.328, 0.0], [0.0, 0.0, 45.379]], "sites_fractional": [["Si", 0.9997, 0.4985, 0.6044], ["Si", 0.164, 0.8312, 0.604], ["Si", 0.9968, 0.9974, 0.6033], ["Si", 0.1649, 0.3325, 0.604], ["Si", 0.3313, 0.6656, 0.6024], ["Si", 0.3306, 0.1639, 0.6046], ["Si", 0.4972, 0.4962, 0.6032], ["Si", 0.6645, 0.832, 0.6024], ["Si", 0.4999, 0.9987, 0.6038], ["Si", 0.6611, 0.3277, 0.6048], ["Si", 0.8287, 0.6648, 0.6045], ["Si", 0.8323, 0.1655, 0.6035], ["C", 0.1643, 0.6657, 0.59], ["C", 0.3322, 0.9986, 0.5906], ["C", 0.165, 0.1652, 0.5905], ["C", 0.3317, 0.4984, 0.5899], ["C", 0.498, 0.8322, 0.5894], ["C", 0.4971, 0.33, 0.5903], ["C", 0.6629, 0.6642, 0.5897], ["C", 0.832, 0.9991, 0.5898], ["C", 0.6659, 0.1653, 0.5902], ["C", 0.8304, 0.4967, 0.5916], ["C", 0.9977, 0.8311, 0.5901], ["C", 0.9982, 0.3316, 0.5901], ["Si", 0.1659, 0.6666, 0.5484], ["Si", 0.3331, 0.9998, 0.5487], ["Si", 0.1666, 0.1664, 0.5486], ["Si", 0.3331, 0.4996, 0.5483], ["Si", 0.4995, 0.8332, 0.5481], ["Si", 0.4994, 0.3324, 0.5486], ["Si", 0.6658, 0.666, 0.5483], ["Si", 0.8334, 0.0, 0.5482], ["Si", 0.6667, 0.1667, 0.5485], ["Si", 0.8327, 0.4991, 0.5492], ["Si", 0.9996, 0.8328, 0.5486], ["Si", 0.9995, 0.3329, 0.5485], ["C", 0.1667, 0.5, 0.5347], ["C", 0.3333, 0.8333, 0.5347], ["C", 0.1667, 1.0, 0.5347], ["C", 0.3333, 0.3333, 0.5347], ["C", 0.5, 0.6667, 0.5347], ["C", 0.5, 0.1667, 0.5347], ["C", 0.6667, 0.5, 0.5347], ["C", 0.8333, 0.8333, 0.5347], ["C", 0.6667, 1.0, 0.5347], ["C", 0.8333, 0.3333, 0.5347], ["C", 0.0, 0.6667, 0.5347], ["C", 0.0, 0.1667, 0.5347], ["Si", 0.1667, 0.5, 0.4929], ["Si", 0.3333, 0.8333, 0.4929], ["Si", 0.1667, 1.0, 0.4929], ["Si", 0.3333, 0.3333, 0.4929], ["Si", 0.5, 0.6667, 0.4929], ["Si", 0.5, 0.1667, 0.4929], ["Si", 0.6667, 0.5, 0.4929], ["Si", 0.8333, 0.8333, 0.4929], ["Si", 0.6667, 1.0, 0.4929], ["Si", 0.8333, 0.3333, 0.4929], ["Si", 0.0, 0.6667, 0.4929], ["Si", 0.0, 0.1667, 0.4929], ["C", 0.1667, 0.6667, 0.479], ["C", 0.3333, 0.0, 0.479], ["C", 0.1667, 0.1667, 0.479], ["C", 0.3333, 0.5, 0.479], ["C", 0.5, 0.8333, 0.479], ["C", 0.5, 0.3333, 0.479], ["C", 0.6667, 0.6667, 0.479], ["C", 0.8333, 0.0, 0.479], ["C", 0.6667, 0.1667, 0.479], ["C", 0.8333, 0.5, 0.479], ["C", 0.0, 0.8333, 0.479], ["C", 0.0, 0.3333, 0.479], ["Si", 0.1667, 0.6667, 0.4374], ["Si", 0.3333, 0.0, 0.4374], ["Si", 0.1667, 0.1667, 0.4374], ["Si", 0.3333, 0.5, 0.4374], ["Si", 0.5, 0.8333, 0.4374], ["Si", 0.5, 0.3333, 0.4374], ["Si", 0.6667, 0.6667, 0.4374], ["Si", 0.8333, 0.0, 0.4374], ["Si", 0.6667, 0.1667, 0.4374], ["Si", 0.8333, 0.5, 0.4374], ["Si", 0.0, 0.8333, 0.4374], ["Si", 0.0, 0.3333, 0.4374], ["C", 1.0, 0.5, 0.4237], ["C", 0.1667, 0.8333, 0.4237], ["C", 0.0, 0.0, 0.4237], ["C", 0.1667, 0.3333, 0.4237], ["C", 0.3333, 0.6667, 0.4237], ["C", 0.3333, 0.1667, 0.4237], ["C", 0.5, 0.5, 0.4237], ["C", 0.6667, 0.8333, 0.4237], ["C", 0.5, 1.0, 0.4237], ["C", 0.6667, 0.3333, 0.4237], ["C", 0.8333, 0.6667, 0.4237], ["C", 0.8333, 0.1667, 0.4237], ["Si", 1.0, 0.5, 0.382], ["Si", 0.1667, 0.8333, 0.382], ["Si", 0.0, 0.0, 0.382], ["Si", 0.1667, 0.3333, 0.382], ["Si", 0.3333, 0.6667, 0.382], ["Si", 0.3333, 0.1667, 0.382], ["Si", 0.5, 0.5, 0.382], ["Si", 0.6667, 0.8333, 0.382], ["Si", 0.5, 1.0, 0.382], ["Si", 0.6667, 0.3333, 0.382], ["Si", 0.8333, 0.6667, 0.382], ["Si", 0.8333, 0.1667, 0.382], ["C", 0.1667, 0.6667, 0.3681], ["C", 0.3333, 0.0, 0.3681], ["C", 0.1667, 0.1667, 0.3681], ["C", 0.3333, 0.5, 0.3681], ["C", 0.5, 0.8333, 0.3681], ["C", 0.5, 0.3333, 0.3681], ["C", 0.6667, 0.6667, 0.3681], ["C", 0.8333, 0.0, 0.3681], ["C", 0.6667, 0.1667, 0.3681], ["C", 0.8333, 0.5, 0.3681], ["C", 0.0, 0.8333, 0.3681], ["C", 0.0, 0.3333, 0.3681], ["H", 0.1667, 0.6667, 0.3445], ["H", 0.3333, 0.0, 0.3445], ["H", 0.1667, 0.1667, 0.3445], ["H", 0.3333, 0.5, 0.3445], ["H", 0.5, 0.8333, 0.3445], ["H", 0.5, 0.3333, 0.3445], ["H", 0.6667, 0.6667, 0.3445], ["H", 0.8333, 0.0, 0.3445], ["H", 0.6667, 0.1667, 0.3445], ["H", 0.8333, 0.5, 0.3445], ["H", 0.0, 0.8333, 0.3445], ["H", 0.0, 0.3333, 0.3445], ["Si", 0.0023, 0.5007, 0.0009], ["Si", 0.1649, 0.8337, 0.0008], ["Si", 0.0021, 0.004, 0.0014], ["Si", 0.1717, 0.3367, 0.0003], ["Si", 0.3339, 0.667, 0.0001], ["Si", 0.3375, 0.1704, 0.9984], ["Si", 0.5016, 0.5011, 0.0011], ["Si", 0.6654, 0.8313, 0.9992], ["Si", 0.501, 0.0001, 0.9988], ["Si", 0.6671, 0.3357, 0.0001], ["Si", 0.834, 0.6672, 0.0018], ["Si", 0.8367, 0.1693, 0.9981], ["C", 0.1686, 0.6688, 0.0139], ["C", 0.3335, 0.0009, 0.0126], ["C", 0.17, 0.1693, 0.0137], ["C", 0.336, 0.5028, 0.0141], ["C", 0.5004, 0.8333, 0.0134], ["C", 0.5012, 0.3349, 0.0141], ["C", 0.6673, 0.6671, 0.0144], ["C", 0.8324, 0.0005, 0.0129], ["C", 0.6684, 0.168, 0.0127], ["C", 0.8353, 0.5007, 0.0142], ["C", 0.0007, 0.8355, 0.0146], ["C", 0.0028, 0.3341, 0.0136], ["Si", 0.1674, 0.6672, 0.0556], ["Si", 0.3333, 0.0003, 0.0548], ["Si", 0.1676, 0.1673, 0.0553], ["Si", 0.3338, 0.5006, 0.0556], ["Si", 0.5, 0.8332, 0.0551], ["Si", 0.4999, 0.3333, 0.0554], ["Si", 0.6664, 0.6667, 0.0557], ["Si", 0.8325, 0.0002, 0.0549], ["Si", 0.6671, 0.1667, 0.0547], ["Si", 0.8334, 0.4996, 0.0556], ["Si", 0.0002, 0.8338, 0.0559], ["Si", 0.0001, 0.3329, 0.0552], ["C", 0.1667, 0.5, 0.0692], ["C", 0.3333, 0.8333, 0.0692], ["C", 0.1667, 1.0, 0.0692], ["C", 0.3333, 0.3333, 0.0692], ["C", 0.5, 0.6667, 0.0692], ["C", 0.5, 0.1667, 0.0692], ["C", 0.6667, 0.5, 0.0692], ["C", 0.8333, 0.8333, 0.0692], ["C", 0.6667, 1.0, 0.0692], ["C", 0.8333, 0.3333, 0.0692], ["C", 0.0, 0.6667, 0.0692], ["C", 0.0, 0.1667, 0.0692], ["Si", 0.1667, 0.5, 0.111], ["Si", 0.3333, 0.8333, 0.111], ["Si", 0.1667, 1.0, 0.111], ["Si", 0.3333, 0.3333, 0.111], ["Si", 0.5, 0.6667, 0.111], ["Si", 0.5, 0.1667, 0.111], ["Si", 0.6667, 0.5, 0.111], ["Si", 0.8333, 0.8333, 0.111], ["Si", 0.6667, 1.0, 0.111], ["Si", 0.8333, 0.3333, 0.111], ["Si", 0.0, 0.6667, 0.111], ["Si", 0.0, 0.1667, 0.111], ["C", 0.1667, 0.6667, 0.1249], ["C", 0.3333, 0.0, 0.1249], ["C", 0.1667, 0.1667, 0.1249], ["C", 0.3333, 0.5, 0.1249], ["C", 0.5, 0.8333, 0.1249], ["C", 0.5, 0.3333, 0.1249], ["C", 0.6667, 0.6667, 0.1249], ["C", 0.8333, 0.0, 0.1249], ["C", 0.6667, 0.1667, 0.1249], ["C", 0.8333, 0.5, 0.1249], ["C", 0.0, 0.8333, 0.1249], ["C", 0.0, 0.3333, 0.1249], ["Si", 0.1667, 0.6667, 0.1665], ["Si", 0.3333, 0.0, 0.1665], ["Si", 0.1667, 0.1667, 0.1665], ["Si", 0.3333, 0.5, 0.1665], ["Si", 0.5, 0.8333, 0.1665], ["Si", 0.5, 0.3333, 0.1665], ["Si", 0.6667, 0.6667, 0.1665], ["Si", 0.8333, 0.0, 0.1665], ["Si", 0.6667, 0.1667, 0.1665], ["Si", 0.8333, 0.5, 0.1665], ["Si", 0.0, 0.8333, 0.1665], ["Si", 0.0, 0.3333, 0.1665], ["C", 1.0, 0.5, 0.1802], ["C", 0.1667, 0.8333, 0.1802], ["C", 0.0, 0.0, 0.1802], ["C", 0.1667, 0.3333, 0.1802], ["C", 0.3333, 0.6667, 0.1802], ["C", 0.3333, 0.1667, 0.1802], ["C", 0.5, 0.5, 0.1802], ["C", 0.6667, 0.8333, 0.1802], ["C", 0.5, 1.0, 0.1802], ["C", 0.6667, 0.3333, 0.1802], ["C", 0.8333, 0.6667, 0.1802], ["C", 0.8333, 0.1667, 0.1802], ["Si", 1.0, 0.5, 0.2219], ["Si", 0.1667, 0.8333, 0.2219], ["Si", 0.0, 0.0, 0.2219], ["Si", 0.1667, 0.3333, 0.2219], ["Si", 0.3333, 0.6667, 0.2219], ["Si", 0.3333, 0.1667, 0.2219], ["Si", 0.5, 0.5, 0.2219], ["Si", 0.6667, 0.8333, 0.2219], ["Si", 0.5, 1.0, 0.2219], ["Si", 0.6667, 0.3333, 0.2219], ["Si", 0.8333, 0.6667, 0.2219], ["Si", 0.8333, 0.1667, 0.2219], ["C", 0.1667, 0.6667, 0.2358], ["C", 0.3333, 0.0, 0.2358], ["C", 0.1667, 0.1667, 0.2358], ["C", 0.3333, 0.5, 0.2358], ["C", 0.5, 0.8333, 0.2358], ["C", 0.5, 0.3333, 0.2358], ["C", 0.6667, 0.6667, 0.2358], ["C", 0.8333, 0.0, 0.2358], ["C", 0.6667, 0.1667, 0.2358], ["C", 0.8333, 0.5, 0.2358], ["C", 0.0, 0.8333, 0.2358], ["C", 0.0, 0.3333, 0.2358], ["H", 0.1667, 0.6667, 0.2594], ["H", 0.3333, 0.0, 0.2594], ["H", 0.1667, 0.1667, 0.2594], ["H", 0.3333, 0.5, 0.2594], ["H", 0.5, 0.8333, 0.2594], ["H", 0.5, 0.3333, 0.2594], ["H", 0.6667, 0.6667, 0.2594], ["H", 0.8333, 0.0, 0.2594], ["H", 0.6667, 0.1667, 0.2594], ["H", 0.8333, 0.5, 0.2594], ["H", 0.0, 0.8333, 0.2594], ["H", 0.0, 0.3333, 0.2594], ["O", 0.6144, 0.4176, 0.7952], ["O", 0.6667, 0.4994, 0.6861], ["O", 0.1099, 0.9553, 0.9129], ["Ga", 0.5023, 0.4967, 0.8893], ["Ga", 0.002, 0.3278, 0.6679], ["Ga", 0.3323, 0.5008, 0.9389], ["O", 0.0081, 0.3399, 0.7555], ["O", 0.6482, 0.0471, 0.8136], ["Ga", 0.2195, 0.0842, 0.7687], ["O", 0.0163, 0.4996, 0.6404], ["O", 0.1813, 0.1922, 0.7419], ["O", 0.8093, 0.8876, 0.8614], ["Ga", 0.6612, 0.161, 0.6677], ["Ga", 0.6634, 0.4967, 0.7584], ["O", 0.1611, 0.8372, 0.8578], ["O", 0.3196, 0.6556, 0.9629], ["O", 0.5125, 0.9973, 0.64], ["Ga", 0.8838, 0.8416, 0.7677], ["La", 0.0866, 0.7044, 0.8089], ["O", 0.3507, 0.1851, 0.9628], ["O", 0.5058, 0.9901, 0.8747], ["O", 0.2786, 0.7546, 0.9112], ["O", 0.3564, 0.4189, 0.8526], ["O", 0.8251, 0.8997, 0.8], ["Ga", 0.531, 0.1939, 0.7323], ["O", 0.022, 0.6499, 0.6924], ["O", 0.01, 0.5068, 0.9648], ["Ga", 0.9909, 0.8472, 0.9457], ["Ga", 0.8371, 0.4985, 0.6946], ["Ga", 0.5177, 0.8625, 0.8003], ["O", 0.4912, 0.4844, 0.6399], ["O", 0.9952, 0.9963, 0.6399], ["O", 0.1074, 0.1128, 0.864], ["La", 0.8376, 0.3368, 0.9286], ["O", 0.1917, 0.3475, 0.9643], ["O", 0.851, 0.181, 0.9621], ["Ga", 0.3276, 0.4859, 0.6655], ["Ga", 0.1602, 0.6484, 0.6664], ["Ga", 0.7033, 0.4838, 0.8305], ["O", 0.834, 0.164, 0.6406], ["O", 0.4962, 0.6381, 0.9145], ["O", 0.0109, 0.0066, 0.9652], ["Ga", 0.3465, 0.8503, 0.8567], ["La", 0.8293, 0.1047, 0.7796], ["Ga", 0.1909, 0.0007, 0.8776], ["O", 0.3212, 0.6673, 0.8606], ["O", 0.169, 0.4865, 0.685], ["O", 0.3231, 0.1565, 0.6415], ["O", 0.8345, 0.6781, 0.9656], ["O", 0.8882, 0.9785, 0.7415], ["O", 0.9564, 0.2026, 0.8276], ["O", 0.8239, 0.5068, 0.7381], ["O", 0.1684, 0.4489, 0.913], ["Ga", 0.2664, 0.2314, 0.8409], ["La", 0.8821, 0.6947, 0.8843], ["O", 0.5625, 0.8965, 0.7617], ["O", 0.8332, 0.805, 0.9199], ["Ga", 0.729, 0.7665, 0.8304], ["O", 0.7934, 0.8301, 0.6885], ["O", 0.7165, 0.6839, 0.7553], ["O", 0.6587, 0.3087, 0.8472], ["O", 0.8324, 0.3243, 0.6856], ["La", 0.5192, 0.1595, 0.8042], ["Ga", 0.5432, 0.1791, 0.8762], ["O", 0.6653, 0.8386, 0.6388], ["Ga", 0.1518, 0.6669, 0.943], ["La", 0.1975, 0.8199, 0.7251], ["Ga", 0.1542, 0.992, 0.6579], ["Ga", 0.4879, 0.8323, 0.6631], ["O", 0.3519, 0.5223, 0.7452], ["O", 0.2823, 0.1696, 0.8042], ["O", 0.1674, 0.3434, 0.64], ["O", 0.3291, 0.7971, 0.6878], ["O", 0.3321, 0.6698, 0.6389], ["O", 0.4998, 0.9906, 0.9634], ["Ga", 0.9104, 0.085, 0.8615], ["Ga", 0.3585, 0.5679, 0.8323], ["O", 0.6396, 0.5801, 0.8571], ["La", 0.6029, 0.7824, 0.7251], ["O", 0.5029, 0.5059, 0.964], ["O", 0.1627, 0.8336, 0.6407], ["O", 0.4983, 0.6593, 0.68], ["O", 0.6573, 0.509, 0.9143], ["Ga", 0.5026, 0.3277, 0.668], ["O", 0.1385, 0.8148, 0.9638], ["O", 0.1581, 0.6544, 0.7623], ["O", 0.6519, 0.8114, 0.9632], ["O", 0.3681, 0.3439, 0.9141], ["O", 0.3536, 0.3484, 0.688], ["O", 0.5338, 0.7103, 0.8167], ["O", 0.3693, 0.057, 0.754], ["O", 0.0751, 0.8849, 0.77], ["Ga", 0.6815, 0.6648, 0.6654], ["O", 0.0005, 0.5911, 0.9111], ["O", 0.1343, 0.9868, 0.6976], ["O", 0.854, 0.6742, 0.824], ["O", 0.0296, 0.5219, 0.8545], ["O", 0.6518, 0.9888, 0.685], ["Ga", 0.6699, 0.6624, 0.9415], ["O", 0.6672, 0.3478, 0.9642], ["Ga", 0.5061, 0.3156, 0.9389], ["Ga", 0.1568, 0.5807, 0.8879], ["Ga", 0.8216, 0.9892, 0.6657], ["La", 0.5271, 0.885, 0.9248], ["O", 0.5244, 0.1847, 0.6921], ["Ga", 0.8725, 0.3957, 0.7601], ["La", 0.0871, 0.1817, 0.9248], ["O", 0.8158, 0.6661, 0.6396], ["O", 0.5021, 0.3516, 0.7403], ["O", 0.9016, 0.4394, 0.8002], ["O", 0.3647, 0.1438, 0.8605], ["O", 0.6343, 0.3004, 0.6409], ["O", 0.1992, 0.4921, 0.8066], ["Ga", 0.1895, 0.4995, 0.7639], ["Ga", 0.3423, 0.3639, 0.7279], ["O", 0.354, 0.8651, 0.8146], ["Ga", 0.0352, 0.0721, 0.7141], ["Ga", 0.0077, 0.3912, 0.8267], ["O", 0.5809, 0.2202, 0.9141], ["O", 0.9717, 0.1515, 0.6867], ["O", 0.8935, 0.1671, 0.8955], ["O", 0.6824, 0.2235, 0.758]]}, "definitions": "The barrier for holes is the channel's valence edge less the insulator's, and that for electrons is the insulator's conduction edge less the channel's. By our own rule, the glass's valence edge passes over one filled level for every 20 anions, which in oxides usually puts it 0.2 to 0.7 eV under the highest, and with nitrogen can put it further. Its conduction edge passes over up to as many empty levels that are spread over fewer than ten atoms.", "run_times": ["r²SCAN and HSE06 on the channel's crystal (8 atoms): 8 s on 16 vCPUs (Intel Xeon).", "melt, quench and vibrations of the glass with PET-MAD, 6 runs (115 atoms): 2,805 to 3,115 s each on 4 vCPUs (AMD EPYC).", "r²SCAN relaxation of the glass in the DFT code, 6 runs (115 atoms): 160 to 260 s each on 16 vCPUs (AMD EPYC, Intel Xeon).", "levels of the glass in the DFT code, once with HSE06 and twice with dielectric-dependent PBE0, 6 runs (115 atoms): 448 to 508 s each on 16 vCPUs (AMD EPYC).", "melt and quench of the insulator on the channel with PET-MAD, 10 runs (290 atoms): 1,436 to 1,788 s each on 16 vCPUs (AMD EPYC).", "r²SCAN relaxation of the stack in the DFT code, 10 runs (386 atoms): 267 to 905 s each on 16 vCPUs (AMD EPYC, Intel Xeon)."]}